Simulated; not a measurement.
{"formula": "MgIn2S4", "space_group": "R-3m", "property": "orbital make-up of the electronic states", "method": {"name": "r²SCAN+rVV10, with Löwdin's projections of the states", "program": "our DFT code", "known_error": "In our tests on 61 crystals, our DFT code and VASP agreed within 0.05 eV on a centre and 1 point on a share nine times in ten, but another choice of orbitals often changes a share by 10 to 60% of itself, and typically moves a centre by 0.1 eV, or by 0.3 for an early metal's d and 0.7 for a metal's p."}, "notes": ["Our DFT code projects the states on free atoms' orbitals, made orthogonal by Löwdin's method, and our own script averages over energy, so counts and shares are approximate.", "A shell's centre is the mean energy of the middle 80% of its filled states, over all its element's atoms, and its marks are the means around their 10% and 90% points. Its count includes its share of the bonds, so a formally empty shell has one too.", "Energies are from the valence-band top, and states are counted down to −17 eV. A shell may have gaps between its marks, so its centre is a mean and needn't be a level. Weight in a distant band can pull a mark far out, and the centre too.", "The shares of the highest filled and the lowest empty state are means over any states that are degenerate with them. Those within 0.3 eV can differ, since a flatter band nearby can outweigh that state.", "The rest of the states lies in shells that aren't named, such as most elements' outer s, or in no orbital, as between the atoms. Most metals' empty p shells aren't projected on, so their neighbours' counts and shares take in part of that weight.", "These states are calculated without spin–orbit coupling, which would split In 5p.", "The remaining notes are on the crystal's structure and ground state.", "The gap in r²SCAN+rVV10 is typically 20 to 30% too narrow, by our tests."], "values": {"filled_shells": {"In 5s": {"electrons_per_atom": 0.9, "centre_eV": -6.47, "lower_mark_eV": -12.8, "upper_mark_eV": -3.8}, "In 5p": {"electrons_per_atom": 1.5, "centre_eV": null, "lower_mark_eV": null, "upper_mark_eV": -1.9}, "S 3p": {"electrons_per_atom": 4.8, "centre_eV": -2.26, "lower_mark_eV": -4.8, "upper_mark_eV": -0.6}}, "shares_within_0.3_eV_of_the_valence_band_top_percent": {"S 3p": 97, "In 5p": 1, "the rest": 2}, "shares_within_0.3_eV_of_the_conduction_band_bottom_percent": {"In 5s": 46, "S 3p": 22, "In 5p": 7, "the rest": 25}, "shares_of_the_highest_filled_state_percent": {"S 3p": 97, "In 5p": 1, "the rest": 2}, "shares_of_the_lowest_empty_state_percent": {"In 5s": 49, "S 3p": 16, "In 5p": 6, "the rest": 28}}, "structure": {"cell": {"a": 3.895, "c": 37.838}, "sites": [["Mg", "3a", 0, 0, 0], ["In", "6c", 0, 0, 0.2363], ["S", "6c", 0, 0, 0.1266], ["S", "6c", 0, 0, 0.2992]], "relaxed_in": "r²SCAN+rVV10", "starting_structure": "a calculated one from the Alexandria database"}, "ground_state": {"method": "r²SCAN+rVV10", "program": "our DFT code", "energy_above_hull_meV_per_atom": 38, "magnetic_order": "none"}, "notes_on_the_results": {"notes": ["Part of In 5p lies far down, among the s bands, which pull its lower mark down to −12.8 eV, and can pull its centre too, which comes out at −5.79 eV, so neither is given as a value.", "The remaining notes are on the crystal's structure and ground state.", "The crystal lies 38 meV per atom above another structure of this formula, one from the Materials Project in space group Fd-3m."]}, "run_times": {"this_property": ["Our DFT code, r²SCAN+rVV10 single point with density of states (7 atoms, 8×8×8 k-mesh, 17×17×17 k-mesh for the density of states): 43 s on 16 vCPUs (Intel Xeon)."]}}